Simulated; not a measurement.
{"formula": "TaFeNiAl", "space_group": "F-43m", "property": "Bader charges", "method": {"name": "r²SCAN, with Bader's analysis of the density", "program": "our DFT code", "known_error": "In our tests on over 100 crystals, our DFT code's and VASP's mean charges of an element differed by 0.01 e in the median, and by about 0.3 e at most, in perchlorates, where our DFT code's match a calculation with all the electrons."}, "notes": ["A Bader charge is not an oxidation state: in a salt it's usually smaller, and in an alloy it also counts how the atoms share the space.", "Our own script averages the atoms' charges, and gives any maximum of the density on a bond between two like atoms of a non-metal or metalloid to those atoms.", "Electrons between the atoms, as in an electride, count as an atom's unless the density has a maximum there.", "The values leave out spin–orbit coupling.", "The remaining notes are on the crystal's structure and ground state.", "r²SCAN puts the magnetic metals Cr, Fe and Co too low in energy beside many of their compounds, so one that has been made can seem unstable, most of all where that element is among its competing phases.", "r²SCAN can give a metal moments that are too large, or that the real one lacks, and can choose the wrong order."], "values": {"mean_charges_e": {"Ta": 0.99, "Fe": -1.28, "Ni": -1.28, "Al": 1.56}, "mean_basin_volumes_Å3": {"Ta": 14.1, "Fe": 16.0, "Ni": 15.5, "Al": 7.1}}, "structure": {"cell": {"a": 5.949}, "sites": [["Ta", "4a", 0, 0, 0], ["Fe", "4c", 0.25, 0.25, 0.25], ["Ni", "4d", 0.75, 0.75, 0.75], ["Al", "4b", 0.5, 0.5, 0.5]], "relaxed_in": "r²SCAN", "starting_structure": "a calculated one from the Open Quantum Materials Database"}, "ground_state": {"method": "r²SCAN", "program": "our DFT code", "energy_above_hull_meV_per_atom": 28, "magnetic_order": "ferromagnetic"}, "run_times": {"this_property": ["Our DFT code, r²SCAN single point with Bader charges (4 atoms, 16×16×16 k-mesh, spin-polarised): 2.4 min on 4 vCPUs (Intel Xeon)."]}}